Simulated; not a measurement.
{"formula": "Rb2GeCl6", "space_group": "Fm-3m", "property": "effective masses", "method": {"name": "r²SCAN+rVV10 without spin–orbit coupling or phonons, as the bare bands' conductivity masses, averaged over each edge's carriers at 300 K", "program": "The DFT code and BoltzTraP2 26.3.1", "known_error": "In our tests against HSE06 with spin–orbit coupling, r²SCAN's mean masses were 8% off for the electrons of 12 semiconductors and 13% off for the holes of nine, which were mostly too light."}, "notes": ["The distance to the next band is the least at one k-point, among the states within 0.1 eV of the edge.", "Spin–orbit coupling splits a degenerate valence top, and in our tests on nine cubic crystals made the holes' density-of-states mass 1.8 times lighter.", "The remaining notes are on the crystal's structure and ground state.", "The gap of a halide in r²SCAN+rVV10 is typically 25 to 35% too narrow, by our tests."], "values": {"electron_mass_mₑ": 0.53, "electron_density_of_states_mass_mₑ": 0.51, "effective_density_of_conduction_states_at_300_K_per_cm3": 9.2e+18, "conduction_bottom_at": "Γ", "distance_to_the_next_conduction_band_eV": 4.31, "hole_mass_mₑ": 2.0, "hole_density_of_states_mass_mₑ": 7.6, "effective_density_of_valence_states_at_300_K_per_cm3": 5.2e+20, "valence_top_at": "Γ", "distance_to_the_next_valence_band_eV": 0.0}, "structure": {"cell": {"a": 9.821}, "sites": [["Rb", "8c", 0.25, 0.25, 0.25], ["Ge", "4a", 0, 0, 0], ["Cl", "24e", 0.235, 0, 0]], "relaxed_in": "r²SCAN+rVV10", "starting_structure": "a calculated one, made by putting other elements into a structure from the Materials Project or the Crystallography Open Database and relaxing it with the learned potential PET-OMat"}, "ground_state": {"method": "r²SCAN+rVV10", "program": "dft", "energy_above_hull_meV_per_atom": 0, "magnetic_order": "none"}, "notes_on_the_results": {"notes": ["Three bands meet at the valence top, to within 5 meV."]}, "run_times": {"this_property": ["r²SCAN+rVV10 single point with band energies (9 atoms, 4×4×4 k-mesh, bands at 16 k-points): 7 s on 4 vCPUs (AMD EPYC).", "r²SCAN+rVV10 single point with band energies, 4 runs (9 atoms, 4×4×4 k-mesh): from 4 s (bands at 135 k-points) to 6 s (bands at 320 k-points) on 16 vCPUs (AMD EPYC), summing to 22 s.", "BoltzTraP2, band interpolation and Boltzmann transport (9 atoms, 4 bands, 207 irreducible k-points): 5 s on 4 vCPUs (Intel Xeon).", "Together these used 6.7 vCPU-minutes."]}}